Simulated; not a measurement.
{"formula": "PrFeGe2O7", "space_group": "P2_1/c", "property": "Bader charges", "method": {"name": "r²SCAN+U (U = 2.5 eV on Fe), with Bader's analysis of the density", "program": "our DFT code", "known_error": "In our tests on ten compounds of lanthanides with 4f in the core, our DFT code's charge on the lanthanide was 0.03 to 0.08 e higher than VASP's, and no other element's differed by more."}, "notes": ["A Bader charge is not an oxidation state: in a salt it's usually smaller, and in an alloy it also counts how the atoms share the space.", "Our own script averages the atoms' charges, and gives any maximum of the density on a bond between two like atoms of a non-metal or metalloid to those atoms.", "The remaining notes are on the crystal's structure and ground state.", "Pr is calculated as trivalent, with its 4f electrons held in the core, so their moment and levels are left out. Its PAW file is pslibrary's, regenerated with an added f projector that was set by agreement with VASP.", "Pr's filled 4f level can really lie above the anions' bands, and narrow the gap greatly.", "In our tests on oxides, the gap in r²SCAN with a U missed measured ones by 0.5 eV on average, and was about as often too wide as too narrow.", "r²SCAN+U can choose the wrong magnetic order, or give one to a crystal that really has none."], "structure": {"cell": {"a": 7.285, "b": 6.654, "c": 13.047, "beta": 117.31}, "sites": [["Pr", "4e", 0.237, 0.1471, 0.4764], ["Fe", "4e", 0.2124, 0.103, 0.7323], ["Ge", "4e", 0.2157, 0.6574, 0.4603], ["Ge", "4e", 0.2959, 0.5898, 0.72], ["O", "4e", 0.0091, 0.668, 0.9228], ["O", "4e", 0.1532, 0.6872, 0.1858], ["O", "4e", 0.2071, 0.0455, 0.8741], ["O", "4e", 0.2172, 0.1064, 0.2795], ["O", "4e", 0.2519, 0.5033, 0.5795], ["O", "4e", 0.4099, 0.6761, 0.9843], ["O", "4e", 0.4369, 0.1263, 0.6963]], "relaxed_in": "r²SCAN+U (U = 2.5 eV on Fe)", "starting_structure": "a calculated one from the Materials Project"}, "values": {"mean_charges_e": {"Pr": 2.32, "Fe": 1.95, "Ge": 2.47, "O": -1.32}, "mean_basin_volumes_Å3": {"Pr": 16.4, "Fe": 8.7, "Ge": 7.9, "O": 14.2}}, "ground_state": {"method": "r²SCAN+U", "program": "our DFT code", "energy_above_hull_meV_per_atom": 0, "magnetic_order_without_4f_moments": "antiferromagnetic"}, "run_times": {"this_property": ["Our DFT code, r²SCAN+U single point with Bader charges (88 atoms, 36 k-points, spin-polarised): 3.2 min on 32 vCPUs (AMD EPYC)."]}}